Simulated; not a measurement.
{"formula": "AgGa2AsSe2", "space_group": "I-4m2", "property": "self-trapping of a carrier as a small polaron", "of": {"carrier": "hole"}, "method": {"name": "r²SCAN+rVV10 supercell at one k-point, searched from several distortions in PBEsol, with the carrier's self-interaction avoided by taking its energy from an orbital of the distorted, neutral cell and its forces from a run with a twentieth of it", "program": "VASP 6.6.1, with our DFT code for the permittivities", "known_error": "In 34 cases in oxides and halides, of which only three were free holes, it agreed with measurement on whether a carrier traps itself."}, "notes": ["A starting distortion around a single atom was calculated for Se, Ag and As, and for no other element.", "The remaining notes are on the crystal's structure and ground state.", "r²SCAN+rVV10 puts Cu's and Ag's filled d levels too high, so such a compound's gap is typically 0.6 to 1.1 eV too narrow, and can close."], "structure": {"cell": {"a": 3.963, "c": 18.236}, "sites": [["Ag", "2a", 0, 0, 0], ["Ga", "4e", 0, 0, 0.3273], ["As", "2c", 0, 0.5, 0.25], ["Se", "4f", 0, 0.5, 0.5946]], "relaxed_in": "r²SCAN+rVV10", "starting_structure": "a calculated one, made by putting other elements into a structure from the Materials Project or the Crystallography Open Database and relaxing it with the learned potential PET-OMat"}, "values": {"trapping_energy_eV": 0.0}, "ground_state": {"method": "r²SCAN+rVV10", "program": "our DFT code", "energy_above_hull_meV_per_atom": 24, "magnetic_order": "none"}, "notes_on_the_results": {"notes": ["The supercell has 54 atoms, and its images lie 11.9 Å apart. In that cell, at one mean-value k-point, away from Γ, VASP relaxed five starting distortions with PBEsol, in which none bound the hole, and then the likeliest of them with r²SCAN+rVV10. In r²SCAN+rVV10, at that k-point, the undistorted cell's highest filled orbital is 52% on Se, 28% on Ag, 14% on As and 5% on Ga, counting only what lies within spheres about the atoms.", "No self-trapped hole was found. From the likeliest starting structure it spread too far to count as localised in both functionals, even when the forces that it exerts on the atoms were artificially increased. So the trapping energy is given as 0. A large polaron, wider than the cell, isn't ruled out."]}, "run_times": {"this_property": ["Our DFT code, r²SCAN single point, 2 runs (6 atoms): 11 s (256 k-points) and 16 s (64 k-points) on 4 vCPUs.", "Our DFT code, r²SCAN single point with band energies, 3 runs (6 atoms, 243 k-points): from 9 s (bands at 3 k-points) to 15 s (bands at 87 k-points) on 4 vCPUs (Intel Xeon 6975P-C), summing to 33 s.", "Our DFT code, r²SCAN DFPT permittivity and Born charges with their ground state (6 atoms, 64 k-points): 4.3 min on 4 vCPUs (AMD EPYC).", "Our DFT code, r²SCAN DFPT Γ-point phonons with their ground state (6 atoms, 64 k-points): 12 min on 4 vCPUs (AMD EPYC).", "pydefect, finite-size charge corrections: 2 s on 4 vCPUs (AMD EPYC)."]}}